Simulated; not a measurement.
{"material": "amorphous Ge₄₈Se₃₈Te₁₄", "family": "selector and phase-change alloys", "design": {"base": "Ge", "second": "Te", "second_percent": 14, "third": "Se", "third_percent": 38, "fourth": null, "fourth_percent": 0}, "nominal_atomic_percent": {"Ge": 48.0, "Se": 38.0, "Te": 14.0}, "method": "One cell of this glass, which learned potentials quenched from the melt and DFT then relaxed. One cell's values scatter about the glass's. The melts were cooled under a load, which was chosen to bring six trial glasses near their measured densities. So fast a quench leaves more disorder than a real glass has, and the composition may really crystallise or unmix. VASP then calculated the cells in r²SCAN+rVV10 at one k-point, without spin. A cell counts as relaxed if no force is over 0.15 eV/Å. A learned potential proposes how the ions follow a strain or a field, and directions in which it slides are pinned. That can leave one cell's modulus a fifth too high. The moduli are Voigt's averages, an upper bound. Neighbours are counted within 0.4 Å of the sum of their covalent radii but not across four-membered rings, and their means are over the atoms. The mean bond length averages each kind of bond's median. The formation energy is from the elements' crystals and molecules, whose runs had their own cutoff and k-meshes, with no correction. The electrons' responses are plain r²SCAN's. The spectrum is of independent electrons on a finer mesh, with the empty bands raised by HSE06's shift. Tauc's line is fitted where α is 100,000 to 400,000 per cm. The index is at 1550 nm, from that spectrum alone. The index leaves out the defects' absorption, below the Tauc gap or under 0.25 eV in r²SCAN. A nearly gapless cell's index can be a fifth from the others'.", "check_against_measurements": {"summary": "Against measurements on chalcogenide films and glasses, this method's mean error, and its root-mean-square error in a change, were: density 3% low and 4% (32 cases, and 1 with no value); Young's modulus 14% low and 20% (32 cases); index 7% high and 11% (18 cases); dielectric constant κ 4% high and 24% (8 cases, and 2 with no value); Tauc gap 22% low and 29% (27 cases). Over amorphous materials of all sorts, they were 1% high and 2% for 50 bond lengths, and 1% high and 13% for 53 coordination numbers. Between like materials the Tauc gap did no better than predicting no change. There were too few cases to judge dielectric constant κ. No formation energy or thermal conductivity was compared.", "properties": {"density": {"bar": "met", "least_change_taken_as_resolved": "10%"}, "Young's modulus": {"bar": "missed, with an error in a change of 20%, against a bar of 13% and 44% for predicting no change", "least_change_taken_as_resolved": "22%"}, "refractive index": {"bar": "missed, with an error in a change of 11%, against a bar of 3.5% and 22% for predicting no change", "least_change_taken_as_resolved": "13%"}, "mean bond length": {"bar": "missed, with an error in a change of 2.7% among films, against a bar of 2% and 22% for predicting no change", "least_change_taken_as_resolved": "4%"}, "mean coordination number": {"bar": "missed, with an error in a change of 13% (15% among films), against a bar of 10% and 69% for predicting no change", "least_change_taken_as_resolved": "17%"}}, "failed": {"Tauc gap, between like materials": "an error in a change of 29%, against a bar of 9% and 24% for predicting no change"}}, "atoms_in_the_cell": {"Ge": 48, "Se": 38, "Te": 14}, "density_g_per_cm3": 4.973, "youngs_modulus_gpa": 27.129, "mean_coordination": 2.9, "mean_bond_length_angstrom": 2.558, "formation_energy_ev_per_atom": -0.077, "refractive_index": 3.736, "tauc_gap_ev": 0.778, "bulk_modulus_gpa": 18.775, "shear_modulus_gpa": 10.773, "hse06_gap_between_levels_at_gamma_ev": 1.011, "failures": ["It gave no response to a field. The electrons didn't reach self-consistency."], "structure_from_the_learned_potential": {"cubic_cell_side_angstrom": 14.063, "positions_angstrom": {"Ge": [[5.646, 8.321, 1.976], [0.709, 6.038, 6.889], [2.66, 6.777, 3.911], [8.789, 6.866, 6.325], [13.934, 1.208, 7.51], [9.08, 11.569, 4.922], [2.321, 9.363, 1.65], [2.074, 11.657, 9.902], [4.083, 5.079, 11.142], [12.689, 11.564, 5.462], [10.736, 1.658, 9.546], [1.711, 1.425, 10.535], [13.03, 4.962, 2.719], [1.779, 13.017, 0.225], [6.977, 7.235, 11.824], [11.146, 9.706, 7.392], [7.942, 10.693, 10.48], [11.622, 1.309, 11.899], [0.161, 6.095, 9.979], [7.904, 1.449, 3.444], [12.821, 13.176, 12.288], [11.116, 7.415, 0.029], [0.165, 3.6, 10.612], [7.528, 5.114, 9.366], [9.889, 0.364, 7.47], [10.332, 0.166, 1.501], [4.857, 6.281, 0.748], [12.903, 10.74, 1.078], [0.941, 3.819, 5.62], [5.703, 11.382, 9.525], [12.936, 0.068, 5.5], [5.165, 4.016, 3.113], [3.787, 13.172, 7.135], [12.014, 8.826, 11.188], [9.228, 9.034, 9.076], [8.057, 13.85, 12.875], [7.81, 9.542, 2.385], [7.555, 3.494, 6.218], [7.024, 12.086, 1.74], [7.301, 0.767, 9.915], [5.158, 6.047, 6.672], [4.412, 0.454, 1.688], [3.738, 9.546, 7.562], [11.647, 8.175, 3.903], [3.269, 2.428, 12.902], [6.252, 4.18, 0.596], [1.469, 13.295, 2.746], [9.438, 5.248, 2.666]], "Se": [[1.962, 11.385, 7.414], [1.06, 10.775, 13.769], [9.158, 12.282, 0.473], [3.742, 13.204, 3.53], [0.713, 0.606, 12.857], [11.026, 11.602, 3.605], [9.739, 1.592, 13.461], [4.032, 9.765, 10.095], [12.46, 3.531, 12.239], [7.407, 13.077, 4.125], [4.076, 13.281, 13.74], [10.773, 1.147, 5.404], [9.361, 4.927, 7.749], [12.805, 6.718, 8.123], [5.741, 3.93, 7.932], [5.737, 2.133, 4.547], [1.968, 2.3, 7.298], [0.086, 13.909, 9.457], [2.02, 4.559, 12.458], [9.615, 11.883, 7.249], [11.192, 4.415, 1.214], [7.811, 9.572, 4.819], [12.547, 13.294, 0.737], [5.616, 11.347, 7.115], [7.554, 0.698, 7.401], [2.477, 6.308, 1.554], [11.291, 9.892, 13.217], [4.497, 7.14, 12.564], [4.44, 9.957, 0.699], [5.56, 3.328, 12.457], [9.725, 7.886, 2.194], [8.727, 2.759, 10.289], [3.275, 4.739, 5.042], [10.153, 7.43, 10.611], [0.75, 7.634, 5.051], [6.949, 5.756, 4.915], [13.817, 7.448, 11.917], [6.713, 0.847, 1.301]], "Te": [[11.317, 5.588, 4.805], [9.398, 12.863, 10.661], [0.679, 11.064, 3.76], [4.408, 8.601, 4.306], [3.091, 2.686, 1.636], [0.135, 1.308, 3.57], [12.417, 3.223, 8.265], [12.628, 10.588, 9.426], [6.967, 7.896, 8.246], [7.334, 9.784, 12.783], [8.155, 5.738, 13.776], [13.258, 7.622, 1.746], [2.422, 6.772, 8.791], [4.181, 13.555, 9.938]]}}, "structure_relaxed_by_dft": {"cubic_cell_side_angstrom": 14.032, "positions_angstrom": {"Ge": [[5.56, 8.376, 2.048], [0.726, 6.047, 6.923], [2.621, 6.721, 3.915], [8.823, 6.844, 6.37], [13.861, 1.197, 7.437], [9.116, 11.556, 4.926], [2.225, 9.391, 1.609], [2.022, 11.639, 9.974], [4.245, 5.113, 11.115], [12.726, 11.503, 5.414], [10.688, 1.606, 9.504], [1.634, 1.487, 10.417], [13.064, 5.005, 2.758], [1.835, 13.046, 0.147], [6.93, 7.414, 11.742], [11.261, 9.575, 7.413], [7.929, 10.736, 10.404], [11.582, 1.363, 11.92], [0.087, 6.132, 9.954], [7.964, 1.445, 3.429], [12.786, 13.17, 12.299], [10.99, 7.261, 0.18], [0.072, 3.608, 10.41], [7.413, 5.045, 9.39], [9.873, 0.347, 7.379], [10.398, 0.182, 1.601], [4.832, 6.325, 0.795], [12.858, 10.712, 1.047], [0.909, 3.83, 5.645], [5.676, 11.447, 9.395], [12.956, 0.054, 5.391], [5.175, 4.013, 3.057], [3.531, 13.059, 7.049], [11.92, 8.743, 11.263], [9.195, 9.027, 9.015], [8.064, 13.794, 12.94], [7.756, 9.485, 2.493], [7.659, 3.4, 6.165], [7.086, 11.923, 1.751], [7.34, 0.667, 9.947], [5.252, 5.993, 6.586], [4.541, 0.485, 1.545], [3.617, 9.459, 7.633], [11.304, 8.085, 4.069], [3.29, 2.416, 12.796], [6.357, 4.303, 0.606], [1.588, 13.328, 2.686], [9.462, 4.83, 2.673]], "Se": [[1.763, 11.229, 7.496], [1.057, 10.784, 13.674], [9.229, 12.254, 0.549], [3.857, 13.287, 3.463], [0.718, 0.699, 12.79], [11.037, 11.449, 3.555], [9.746, 1.604, 13.549], [4.02, 9.829, 10.133], [12.4, 3.603, 12.118], [7.426, 13.028, 4.09], [4.128, 13.283, 13.554], [10.746, 1.068, 5.255], [9.304, 4.91, 7.825], [12.728, 6.79, 8.066], [5.771, 3.832, 7.815], [5.804, 2.144, 4.517], [1.935, 2.296, 7.316], [0.03, 13.876, 9.388], [2.079, 4.561, 12.28], [9.691, 11.856, 7.246], [11.308, 4.373, 1.158], [7.819, 9.561, 4.914], [12.588, 13.302, 0.767], [5.43, 11.334, 6.989], [7.531, 0.657, 7.409], [2.456, 6.281, 1.549], [11.17, 9.79, 13.273], [4.512, 7.174, 12.567], [4.364, 10.048, 0.779], [5.622, 3.32, 12.464], [9.488, 7.678, 2.277], [8.699, 2.716, 10.32], [3.236, 4.683, 5.042], [10.056, 7.396, 10.603], [0.694, 7.57, 5.041], [7.07, 5.704, 4.867], [13.698, 7.329, 11.987], [6.831, 1.0, 1.213]], "Te": [[11.199, 5.362, 4.788], [9.445, 12.879, 10.648], [0.849, 11.115, 3.821], [4.387, 8.525, 4.388], [3.149, 2.7, 1.537], [0.258, 1.385, 3.532], [12.333, 3.227, 8.173], [12.601, 10.518, 9.544], [6.906, 7.922, 8.197], [7.14, 9.98, 12.723], [8.256, 5.745, 13.502], [13.068, 7.705, 1.973], [2.377, 6.881, 8.867], [4.096, 13.596, 9.814]]}}, "run_times": ["melt and quench on a learned NEP in LAMMPS, and an anneal on PET-MAD-S 1.6, 6 runs (100 atoms): 741 to 1,257 s each on 4 vCPUs (AMD EPYC, Intel Xeon).", "r²SCAN+rVV10 relaxation in VASP, 6 runs (100 atoms): 413 to 1,006 s each on 16 vCPUs (AMD EPYC, Intel Xeon).", "r²SCAN response to a field in VASP, with no result, 2 runs: 92 to 5,742 s each on 16 vCPUs (AMD EPYC).", "r²SCAN+rVV10 elastic constants in VASP, 6 runs (100 atoms): 644 to 1,448 s each on 16 vCPUs (AMD EPYC, Intel Xeon).", "HSE06 levels in VASP, 4 runs (100 atoms): 111 to 236 s each on 16 vCPUs (AMD EPYC, Intel Xeon).", "r²SCAN optical spectrum in VASP, 4 runs (100 atoms): 358 to 863 s each on 16 vCPUs (AMD EPYC, Intel Xeon).", "r²SCAN response to a field in VASP, 2 runs (100 atoms): 2,691 to 2,714 s each on 16 vCPUs (AMD EPYC).", "r²SCAN+rVV10 force constants in VASP, 2 runs (100 atoms): 473 to 790 s each on 16 vCPUs (AMD EPYC, Intel Xeon)."]}